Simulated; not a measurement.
{"property": "charge levels of a point defect", "host": "monoclinic ZrO₂", "formula": "ZrO2", "space_group": "P2_1/c", "defect": "Nb on a site of Zr", "symbol": "Nb_Zr", "method": "The defects' values and the gaps are calculated by DFT, and not measured. The main ones are the hybrid HSE06's, with PBE0's and r²SCAN's beside them where those were obtained. The program is the DFT code, a plane-wave PAW code, at 420 eV, with one mean-value k-point in each supercell. In every functional the cell is held at r²SCAN's lattice, and the host's sites and the distances between them are r²SCAN's. At each charge r²SCAN relaxed many starts in the small cell (sites, bonds made or broken, spins and random moves), and the best of those in the main cell. HSE06 then relaxed the best few at the charges that might be stable, with further starts where a carrier might settle on one atom. PBE0, whose gap is wider, relaxed HSE06's lowest states again. Charged cells have Kumagai and Oba's correction (Phys. Rev. B 89, 195205), by our own code, with the static permittivity. Band edges are the perfect crystal's in the same functional, a hybrid's from a coarse mesh plus r²SCAN's change to a fine one, and they aren't shifted to the measured gap. As a check of the size, r²SCAN's lowest structures were relaxed again in the large cell. There is no spin–orbit coupling, dispersion term or vibrational energy. Each run's spin is collinear and fixed. Open shells with no net spin were tried only on dangling bonds in a covalent crystal, or where some moments had turned over by themselves. Holes on separate anions were mostly tried only with parallel spins, so their net spin is undecided.", "known_error": "Against 60 measured levels of pairs, most of them in Si and none a deep one in an oxide, this method's HSE06 missed by 0.09 eV on average and by at most 0.42, so close levels or spins may be in the wrong order, and 14 of the 60 came out metastable or at or beyond a band's edge. Against 18 measured binding energies HSE06 missed by 0.21 eV on average and by at most 0.74, nearly always binding too strongly. Other functionals' values weren't checked against measurements. Levels in wide-gap oxides and nitrides are probably less sure, since they move with the share of exact exchange. The large cell moved about 95% of r²SCAN's levels and bindings by 0.09 eV or less, though it tends to move a layered host's further. Searching 61 defects again, with three times the random moves, found a lower state in HSE06 for 5 of them, by 0.2 to 0.5 eV, and at 7 of 183 stable charges.", "definitions": "Each charge has the lowest sites, shape and spin that were found for it, so a level may join states on unlike sites. Levels are thermodynamic. Stable charges, structures and unlabelled values are HSE06's. A level at or just beyond an edge is of a localised state, and may lie inside the real gap, above all where HSE06's is too narrow. Another functional's values are for the same charges, from its own valence band, and may lie outside its own gap. They're left out where no such state was obtained in it, or its lowest isn't counted. A state isn't counted if a carrier has over 30% of its weight spread on the far half of the atoms, so shallow, hydrogen-like levels are missing, and such a donor or acceptor shows as charged across the gap. Nor is one in which the host breaks down at an extreme charge, by joining its anions with more holes than the parts bring or by further atoms leaving their sites, though most that have a milder charge's shape do count, as do most pairs with v_O at +2. Such states weren't searched in full. A state's energy is its cell's less the perfect cell's, with its electrons exchanged at the valence band's top and no reservoir for its atoms. Its nearest atoms are in Å from its middle. An atom's moment is the spin in its share of the cell, which can be a neighbour's dangling bond's. A small v is a vacancy.", "notes_with_values_in_HSE06_unless_they_name_another_method": ["Some of these results are doubtful; see the notes after them."], "band_gap_eV": {"HSE06": 5.21, "PBE0": 5.97, "r2SCAN": 4.16}, "stable_charges_in_HSE06": [1, 0, -1], "charge_transition_levels": [{"transition": "(+1/0)", "above_valence_band_eV": {"HSE06": 3.79, "PBE0": 4.17, "r2SCAN": 3.23, "r2SCAN_in_the_large_cell": 3.22}, "below_conduction_band_in_HSE06_eV": 1.42}, {"transition": "(0/-1)", "above_valence_band_eV": {"HSE06": 4.43, "PBE0": 4.82, "r2SCAN": 3.72, "r2SCAN_in_the_large_cell": 3.72}, "below_conduction_band_in_HSE06_eV": 0.77}], "states": [{"method": "HSE06", "charge": 1, "stable_for_fermi_levels_eV": [0.0, 3.79], "net_spin_μB": 0, "structure": "One Nb lies on a 7-fold site of Zr, with 7 O at 1.91 to 2.30 Å.", "energy_eV": {"HSE06": -368.77}, "of_which_Kumagai_Oba_correction_eV": 0.075, "nearest_atoms": ["Nb 0.00 0.00 0.00", "O -1.14 1.37 0.68", "O -1.58 -1.12 -0.29", "O 0.66 -1.44 1.30", "O 1.52 1.04 -0.92", "O -0.71 0.62 -1.84", "O 1.12 1.00 1.61", "O 1.12 -1.58 -1.25"]}, {"method": "HSE06", "charge": 0, "stable_for_fermi_levels_eV": [3.79, 4.43], "net_spin_μB": 1, "structure": "One Nb lies on a 7-fold site of Zr, with 7 O at 2.00 to 2.27 Å. Its largest moments, in μB, are 0.76 on Nb.", "energy_eV": {"HSE06": -364.982}, "of_which_Kumagai_Oba_correction_eV": 0, "nearest_atoms": ["Nb 0.00 0.00 0.00", "O 1.16 1.45 -0.75", "O 1.65 -1.17 0.29", "O 0.73 0.63 1.84", "O -1.56 1.09 0.96", "O -0.64 -1.51 -1.41", "O -1.13 1.02 -1.65", "O -1.10 -1.58 1.21"]}, {"method": "HSE06", "charge": -1, "stable_for_fermi_levels_eV": [4.43, 5.21], "net_spin_μB": 2, "structure": "One Nb lies on a 7-fold site of Zr, with 7 O at 2.11 to 2.28 Å. Its largest moments, in μB, are 1.45 on Nb.", "energy_eV": {"HSE06": -360.548}, "of_which_Kumagai_Oba_correction_eV": 0.085, "nearest_atoms": ["Nb 0.00 0.00 0.00", "O 1.76 -1.13 0.28", "O 1.26 1.54 -0.79", "O 0.81 0.70 1.85", "O -1.61 1.14 1.01", "O -0.63 -1.53 -1.49", "O -1.08 -1.59 1.20", "O -1.13 1.06 -1.67"]}, {"method": "HSE06", "charge": -3, "stable_for_fermi_levels_eV": null, "net_spin_μB": 0, "structure": "One Nb lies 0.49 Å from a 7-fold site of Zr, with 7 O at 2.01 to 2.70 Å and 1 Zr at 2.75 Å.", "energy_eV": {"HSE06": -349.35}, "of_which_Kumagai_Oba_correction_eV": 0.682}], "search": {"charges_tried": [-3, -2, -1, 0, 1, 2, 3], "r2SCAN_relaxations_in_the_small_cell": 393, "r2SCAN_relaxations_in_the_main_cell": 16, "HSE06_relaxations": 10}, "host_crystal": {"lattice": "relaxed in r²SCAN", "primitive_cell_Å": ["5.1540 0.0000 -0.0098", "0.0000 5.2256 0.0000", "-0.8618 0.0000 5.2606"], "atoms_Å": ["Zr 0.9036 0.2201 1.5249", "Zr 3.3885 5.0055 3.7259", "Zr 3.8195 2.8328 1.0956", "Zr 0.4727 2.3927 4.1552", "O -0.1904 3.8812 2.7459", "O 4.4826 1.3444 2.5049", "O 4.0516 1.2684 5.1352", "O 0.2405 3.9572 0.1156", "O 1.6574 0.8734 3.4432", "O 2.6348 4.3522 1.8076", "O 2.2039 3.4861 4.4379", "O 2.0883 1.7394 0.8129"], "static_permittivity_in_r2SCAN_xx_yy_zz": [22.5, 21.0, 16.8], "supercells": {"small": {"atoms": 72, "nearest_image_Å": 9.6}, "main": {"atoms": 144, "nearest_image_Å": 12.5, "matrix": [[-1, -2, -1], [1, -2, 1], [-2, 1, 1]], "k_point": [0.23, -0.23, 0.208]}, "large": {"atoms": 288, "nearest_image_Å": 16}}}, "notes_on_the_results": {"notes_with_values_in_HSE06_unless_they_name_another_method": ["Nb_Zr(+3) has a state in which atoms of the host have joined or left their sites to take the further holes, which isn't counted. It would lie under the less positive charges for a Fermi level below 0.44 eV.", "In HSE06 the host traps a hole by itself, 0.17 eV from the band's edge, so a further one that a defect holds no more than 0.05 eV deeper isn't counted."]}, "run_times": ["search of many r²SCAN relaxations, four at a time, in the small cell, 7 runs (72 atoms): 497 to 1,534 s each on 16 vCPUs (AMD EPYC).", "r²SCAN relaxation, in the main cell, 17 runs: 39 to 268 s each on 8 vCPUs (AMD EPYC).", "HSE06 band edges, in the primitive cell (12 atoms): 15 s on 32 vCPUs (AMD EPYC).", "r²SCAN band edges, in the primitive cell, 2 runs (12 atoms): 4 to 33 s each on 32 vCPUs (AMD EPYC).", "HSE06 relaxation, in the main cell, 11 runs: 6 to 24 s each on one H100.", "r²SCAN relaxation, in the large cell, 5 runs: 4 to 9 s each on one H100.", "PBE0 relaxation, in the main cell, 6 runs: 6 to 13 s each on one H100.", "PBE0 band edges, in the primitive cell (12 atoms): 13 s on 32 vCPUs (AMD EPYC)."]}